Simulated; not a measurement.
{"formula": "Y4SiI5", "space_group": "C2/m", "property": "relaxed structure and formation energy", "method": {"name": "r²SCAN+rVV10", "program": "our DFT code"}, "notes": ["A learned potential took the relaxation's first steps, and DFT finished it. No distortion of lower symmetry was looked for, except any that an order of spins or orbitals brings, so the crystal may be unstable against one.", "The values with spin–orbit coupling rest on a further run, with no atom moved. All the others leave it out. In our tests on six compounds, our DFT code and VASP differed by 0.01 eV per atom on average in the coupling's effect on the formation energy.", "The hull is built from a list of measured and predicted phases of these elements, in the same method. Most of those were relaxed by a learned potential and then loosely by DFT, which in a few left the potential's cell as it was.", "In our tests the cohesive energies of 22 transition metals missed by 0.4 eV per atom on average, and a compound carries its elements' errors in proportion.", "The states at the Fermi level are averaged over about 0.1 eV.", "A label such as Y1 counts that element's sites, in the structure's order.", "Our list of phases has no other structure of this formula, so none was compared."], "values": {"formation_energy_eV_per_atom": -1.384, "energy_above_hull_meV_per_atom": 0, "cohesive_energy_eV_per_atom": 4.33, "band_gap_eV": 0.0, "states_at_fermi_level_per_eV_per_atom": 0.34, "unenhanced_sommerfeld_coefficient_mJ_per_K2_per_mol_of_atoms": 0.8, "density_g_per_cm3": 5.1, "volume_Å3_per_atom": 33.16, "magnetic_order": "none", "formation_energy_with_spin_orbit_eV_per_atom": -1.37, "band_gap_with_spin_orbit_eV": 0.0, "states_at_fermi_level_with_spin_orbit_per_eV_per_atom": 0.34, "dimensions_of_bonding": 3, "is_polar": false, "nearest_neighbours_Å": {"Y–Si": 2.69, "Y–I": 3.08}, "neighbours": {"Y1": "1 Si at 2.69 Å and 5 I (2 at 3.08, 2 at 3.12 and 1 at 3.33 Å)", "Y2": "2 Si at 2.77 Å (98° apart), 4 I (1 at 3.12, 1 at 3.19 and 2 at 3.26 Å) and 1 Y at 3.66 Å", "Si": "6 Y (2 at 2.69 and 4 at 2.77 Å) [octahedron, angles 82 to 98°]", "I1": "4 Y at 3.26 Å", "I2": "4 Y (2 at 3.12, 1 at 3.19 and 1 at 3.33 Å)", "I3": "3 Y (2 at 3.08 and 1 at 3.12 Å)"}, "lowest_mixture_of_other_formulas": [{"formula": "Y4SiI6", "space_group": "Pbam", "share_of_atoms": 0.733, "formation_energy_eV_per_atom": -1.458, "structure_is_by_analogy": true}, {"formula": "Y3SiI3", "space_group": "I4_132", "share_of_atoms": 0.233, "formation_energy_eV_per_atom": -1.329, "structure_is_by_analogy": true}, {"formula": "Y", "share_of_atoms": 0.033}], "energy_above_that_mixture_meV_per_atom": -5}, "structure": {"cell": {"a": 18.84, "b": 4.172, "c": 8.661, "beta": 103.09}, "sites": [["Y", "4i", 0.1468, 0, 0.0757], ["Y", "4i", 0.4994, 0, 0.7885], ["Si", "2a", 0, 0, 0], ["I", "2c", 0, 0, 0.5], ["I", "4i", 0.328, 0, 0.1747], ["I", "4i", 0.331, 0, 0.6566]], "relaxed_in": "r²SCAN+rVV10", "before_relaxation": {"source": "a calculated one, made by putting other elements into a structure from the Materials Project or the Crystallography Open Database and relaxing it with the learned potential PET-OMat", "space_group": "C2/m", "cell": {"a": 19.198, "b": 4.18, "c": 8.826, "beta": 102.9}, "sites": [["Y", "4i", 0.1444, 0, 0.0743], ["Y", "4i", 0.4998, 0, 0.7904], ["Si", "2a", 0, 0, 0], ["I", "2c", 0, 0, 0.5], ["I", "4i", 0.3281, 0, 0.1684], ["I", "4i", 0.3339, 0, 0.6624]]}}, "notes_on_the_results": {"notes": ["Through its 5 I, Y1 shares edges with 4 Y, and corners with 5 Y (Y–I–Y 76 to 171°). Through its 4 I, Y2 shares an edge with 1 Y, and corners with 9 Y (Y–I–Y 76 to 180°). That count leaves out Si.", "The formation energy is relative to hcp Y (ferromagnetic in r²SCAN+rVV10, unlike the real metal; the moments lower that metal by about 40 meV per Y atom), diamond Si and solid I₂.", "The relaxed crystal is itself among the listed phases, one built by analogy with a form of Ce₄SiI₅.", "No lower state came from starting with parallel or opposed spins."], "on_the_method": {"known_error": "On compounds with a large volume per atom in our tests, it missed measured formation enthalpies by 0.06 eV per atom and volumes by 1.7% on average. Its competing phases and elements may have used any of our builds. Put on one zero, their energies agreed within 0.13 meV per atom in nine of ten, but about one magnetic run in fifty ended in another state."}}, "run_times": {"relaxation_and_ground_state": ["The learned potential PET-MAD, first guess at the structure, which DFT may not use (10 atoms): 16 s on 4 vCPUs (Intel Xeon).", "Our DFT code, r²SCAN+rVV10 single point, 13 runs: from 6 s (10 atoms, 60 k-points, light settings) to 65 s (20 atoms, 40 k-points, spin-polarised, light settings) on 4 vCPUs, summing to 6.6 min.", "Our DFT code, r²SCAN+rVV10 relaxation (10 atoms, 135 k-points, 6 steps): 4 s on one H100 GPU.", "Our DFT code, r²SCAN+rVV10 single point with band energies (10 atoms, 160 k-points, bands at 204 k-points): 36 s on 4 vCPUs (Intel Xeon 6975P-C).", "Our DFT code, r²SCAN+rVV10 single point with density of states (10 atoms, 80 k-points, 640-point k-mesh for the density of states): 70 s on 4 vCPUs (Intel Xeon Platinum 8259CL).", "Our DFT code, r²SCAN+rVV10+SOC single point with density of states (10 atoms, 80 k-points, 640-point k-mesh for the density of states): 5 s on one H100 GPU.", "Together these used 34 vCPU-minutes and 8 s of an H100."]}}